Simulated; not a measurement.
{"formula": "Sc8FeSn2", "space_group": "Immm", "property": "plasma frequency and Fermi velocity", "method": {"name": "r²SCAN", "program": "The DFT code and BoltzTraP2 26.3.1", "known_error": "In our tests on 28 metals, its plasma frequencies missed the measured ones by 13% in the median and were mostly too high, most of all in the magnets Fe and FeSn, at 1.7 and 2.6 times the measured."}, "notes": ["BoltzTraP2 interpolated the bands from 392 irreducible k-points. The sums over the Fermi surface are at 300 K, without spin–orbit coupling. The plasma frequency is Drude's, unscreened. All electrons are taken to have one mean free path λ, which isn't calculated. Correlations that make electrons heavier are left out.", "These are the figures of the magnetic order that is given, and can change much with that order.", "The remaining notes are on the crystal's structure and ground state.", "r²SCAN puts the magnetic metals Cr, Fe and Co too low in energy beside many of their compounds, so one that has been made can seem unstable, most of all where that element is among its competing phases.", "r²SCAN can give a metal moments that are too large, or that the real one lacks, and can choose the wrong order."], "structure": {"cell": {"a": 5.085, "b": 6.48, "c": 14.668}, "sites": [["Sc", "4g", 0, 0.2446, 0], ["Sc", "4i", 0, 0, 0.1881], ["Sc", "8l", 0, 0.2419, 0.3753], ["Fe", "2b", 0, 0.5, 0.5], ["Sn", "4j", 0.5, 0, 0.3142]], "relaxed_in": "r²SCAN", "starting_structure": "a calculated one from the Alexandria database"}, "values": {"plasma_frequency_eV": 2.22, "rms_fermi_velocity_1e5_m_per_s": 2.34, "resistivity_times_mean_free_path_1e-16_ohm_m2": 26.0, "lowest_plasma_frequency_eV": 1.86, "highest_plasma_frequency_eV": 2.78, "resistivity_times_mean_free_path_along_best_axis_1e-16_ohm_m2": 17.9, "resistivity_times_mean_free_path_along_worst_axis_1e-16_ohm_m2": 34.5, "spin_polarisation_of_current_percent": 13}, "ground_state": {"method": "r²SCAN", "program": "dft", "energy_above_hull_meV_per_atom": 65, "magnetic_order": "ferrimagnetic"}, "notes_on_the_results": {"notes": ["The plasma frequency is 2.78 eV along b, 1.91 along c and 1.86 along a, with a root mean square of 2.22.", "The resistivity times λ is 17.9 × 10⁻¹⁶ Ω m² along b, 32.7 along c and 34.5 along a, with a harmonic mean of 26.0.", "The mean plasma frequency is 1.67 eV for the majority spin and 1.47 eV for the minority spin, which add in squares. In these sums the two spins have 0.53 and 0.23 states per eV and atom, with root-mean-square velocities of 2.11 and 2.78 × 10⁵ m/s. With one relaxation time, the current's spin polarisation is 13%, in favour of the majority spin."]}, "run_times": {"this_property": ["r²SCAN single point with band energies, 5 runs (11 atoms, 480 k-points, spin-polarised): from 39 s (bands at 65 k-points) to 90 s (bands at 320 k-points) on 16 vCPUs, summing to 5.0 min.", "BoltzTraP2, band interpolation and Boltzmann transport, 3 runs (11 atoms, 16 bands): from 4 s (162 irreducible k-points) to 5 s (392 irreducible k-points) on 4 vCPUs (Intel Xeon), summing to 14 s.", "Together these used 81 vCPU-minutes."]}}